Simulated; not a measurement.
{"formula": "KCdSeF", "space_group": "P6_3mc", "property": "orbital make-up of the electronic states", "method": {"name": "r²SCAN+rVV10, with Löwdin's projections of the states", "program": "our DFT code", "known_error": "In our tests on 61 crystals, our DFT code and VASP agreed within 0.05 eV on a centre and 1 point on a share nine times in ten, but another choice of orbitals often changes a share by 10 to 60% of itself, and typically moves a centre by 0.1 eV, or by 0.3 for an early metal's d and 0.7 for a metal's p."}, "notes": ["Our DFT code projects the states on free atoms' orbitals, made orthogonal by Löwdin's method, and our own script averages over energy, so counts and shares are approximate.", "A shell's centre is the mean energy of the middle 80% of its filled states, over all its element's atoms, and its marks are the means around their 10% and 90% points. Its count includes its share of the bonds, so a formally empty shell has one too.", "What a shell has below the lowest energy that is counted, as in the 2s bands of N, O and F, is left out, so its count can be short.", "In our tests against measurement (in arXiv:1505.05245 and arXiv:2007.11150), r²SCAN put the d states of Zn and Cd 1.6 to 3.2 eV too high.", "Energies are from the valence-band top, and states are counted down to −12 eV, or −17 for K 3p and Cd 4d. A shell may have gaps between its marks, so its centre is a mean and needn't be a level. Weight in a distant band can pull a mark far out, and the centre too.", "The shares of the highest filled and the lowest empty state are means over any states that are degenerate with them. Those within 0.3 eV can differ, since a flatter band nearby can outweigh that state.", "These states are calculated without spin–orbit coupling, which would split Se 4p.", "The remaining notes are on the crystal's structure and ground state.", "The gap in r²SCAN+rVV10 is typically 20 to 30% too narrow, by our tests."], "caution": "Some of these results are doubtful; see the notes after them.", "values": {"filled_shells": {"K 3p": {"electrons_per_atom": 6.0, "centre_eV": -12.32, "lower_mark_eV": -12.5, "upper_mark_eV": -12.1}, "Cd 4d": {"electrons_per_atom": 10.0, "centre_eV": -7.49, "lower_mark_eV": -7.7, "upper_mark_eV": -6.9}, "Se 4p": {"electrons_per_atom": 5.2, "centre_eV": -1.42, "lower_mark_eV": -3.9, "upper_mark_eV": -0.6}, "F 2p": {"electrons_per_atom": 5.8, "centre_eV": -3.28, "lower_mark_eV": -4.2, "upper_mark_eV": -2.6}}, "shares_within_0.3_eV_of_the_valence_band_top_percent": {"Se 4p": 90, "Cd 4d": 6, "F 2p": 1, "the rest": 3}, "shares_within_0.3_eV_of_the_conduction_band_bottom_percent": {"Se 4p": 13, "F 2p": 1, "the rest": 86}, "shares_of_the_highest_filled_state_percent": {"Se 4p": 91, "Cd 4d": 6, "F 2p": 1, "the rest": 2}, "shares_of_the_lowest_empty_state_percent": {"Se 4p": 9, "F 2p": 1, "the rest": 90}}, "structure": {"cell": {"a": 4.313, "c": 12.262}, "sites": [["K", "2b", "1/3", "2/3", 0], ["Cd", "2a", 0, 0, 0.2382], ["Se", "2b", "1/3", "2/3", 0.3034], ["F", "2a", 0, 0, 0.06]], "relaxed_in": "r²SCAN+rVV10", "starting_structure": "a calculated one from the Alexandria database"}, "ground_state": {"method": "r²SCAN+rVV10", "program": "our DFT code", "energy_above_hull_meV_per_atom": 39, "magnetic_order": "none"}, "notes_on_the_results": {"notes": ["The highest energy at which K 3p holds most of the states is −12.22 eV, and the next band begins 0.05 eV above that.", "The rest of the states lies in shells that aren't named, such as most elements' outer s, or in no orbital, as between the atoms. At the conduction-band bottom it is so large that the named shells are a poor description. Most metals' empty p shells aren't projected on, so their neighbours' counts and shares take in part of that weight."]}, "run_times": {"this_property": ["Our DFT code, r²SCAN+rVV10 single point with density of states (8 atoms, 147 k-points, 1,125-point k-mesh for the density of states): 21 s on 16 vCPUs (Intel Xeon)."]}}